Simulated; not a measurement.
{"formula": "Ca4Au3Bi", "space_group": "I4/mmm", "property": "orbital make-up of the electronic states", "method": {"name": "r²SCAN, with Löwdin's projections of the states", "program": "our DFT code", "known_error": "In our tests on 61 crystals, our DFT code and VASP agreed within 0.05 eV on a centre and 1 point on a share nine times in ten, but another choice of orbitals often changes a share by 10 to 60% of itself, and typically moves a centre by 0.1 eV, or by 0.3 for an early metal's d and 0.7 for a metal's p."}, "notes": ["Our DFT code projects the states on free atoms' orbitals, made orthogonal by Löwdin's method, and our own script averages over energy, so counts and shares are approximate.", "A shell's centre is the mean energy of the middle 80% of its filled states, over all its element's atoms, and its marks are the means around their 10% and 90% points. Its count includes its share of the bonds, so a formally empty shell has one too.", "Energies are from the Fermi level, and states are counted down to −12 eV, or −17 for Bi 6s and Bi 6p. A shell may have gaps between its marks, so its centre is a mean and needn't be a level. Weight in a distant band can pull a mark far out, and the centre too.", "Densities of states are of both spins, and are converged to about 5%, except beside narrow peaks and in dips. Those at the Fermi level are averaged over about 0.1 eV, so beside a steep edge they take in its tail.", "The empty d shell of Ca is projected on for the shares, and not for the counts.", "The d shell of Ca is wide enough to take in part of the neighbours' states, so its weight at the Fermi level can be too high.", "These states are calculated without spin–orbit coupling, which would split Au 5d and Bi 6p."], "caution": "Some of these results are doubtful; see the notes after them.", "structure": {"cell": {"a": 5.273, "c": 14.537}, "sites": [["Ca", "8g", 0, 0.5, 0.1302], ["Au", "2a", 0, 0, 0], ["Au", "4e", 0, 0, 0.2451], ["Bi", "2b", 0, 0, 0.5]], "relaxed_in": "r²SCAN", "starting_structure": "a calculated one from the Alexandria database"}, "values": {"filled_shells": {"Au 5d": {"electrons_per_atom": 9.9, "centre_eV": -4.54, "lower_mark_eV": -5.0, "upper_mark_eV": -4.0}, "Bi 6s": {"electrons_per_atom": 1.8, "centre_eV": -11.09, "lower_mark_eV": -11.2, "upper_mark_eV": -8.8}, "Bi 6p": {"electrons_per_atom": 4.7, "centre_eV": -2.33, "lower_mark_eV": -4.7, "upper_mark_eV": -1.0}}, "states_at_the_fermi_level_per_eV_per_atom": 0.42, "mean_states_per_eV_per_atom_in_ranges_from_the_fermi_level": {"−1.5 to 0 eV": 0.31, "−0.3 to 0 eV": 0.4, "0 to 0.3 eV": 0.42, "0 to 1.5 eV": 0.44}, "shares_at_the_fermi_level_percent": {"Ca 3d": 50, "Bi 6p": 5, "Au 5d": 3, "Bi 6s": 1, "the rest": 41}, "states_at_the_fermi_level_per_eV_per_atom_of_its_element": {"Ca 3d": 0.41, "Au 5d": 0.033, "Bi 6s": 0.023, "Bi 6p": 0.17}}, "ground_state": {"method": "r²SCAN", "program": "our DFT code", "energy_above_hull_meV_per_atom": 62, "magnetic_order": "none"}, "notes_on_the_results": {"notes": ["Within 1.5 eV of the Fermi level the density of states, per eV and atom and averaged over about 0.1 eV, is highest (0.58) at +0.80 eV. Within 1.5 eV of the Fermi level it is lowest (0.21) at −1.25 eV.", "The rest of the states lies in shells that aren't named, such as most elements' outer s, or in no orbital, as between the atoms. At the Fermi level it is so large that the named shells are a poor description. Most metals' empty p shells aren't projected on, so their neighbours' counts and shares take in part of that weight."]}, "run_times": {"this_property": ["Our DFT code, r²SCAN single point with density of states, 2 runs (8 atoms, 7×7×7 k-mesh, 13×13×13 k-mesh for the density of states): 17 to 18 s each on 16 vCPUs (AMD EPYC).", "Of these, the runs added for the analysis of the shells (methods run: r²SCAN) used 4.5 vCPU-minutes.", "Of these, the runs added for the analysis of the Fermi level (methods run: r²SCAN) used 4.8 vCPU-minutes.", "A calculation may also rest on runs that weren't added for it."]}}